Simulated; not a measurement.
{"formula": "BeSiN2", "space_group": "Pna2_1", "property": "infrared spectrum", "method": {"name": "r²SCAN, from the harmonic vibrations at Γ and the Born charges", "program": "dft", "known_error": "In our tests of r²SCAN on 200 measured infrared and Raman lines of 41 crystals, half of the frequencies were within 1.6% and nine in ten within 7%, soft ones worst, but no intensity was compared with a measurement."}, "notes": ["By symmetry, the optical modes are 12A2, seen in Raman spectra alone; and 11A1 + 11B1 + 11B2, seen in both Raman and infrared spectra.", "The lines are at their harmonic, transverse frequencies. Stability away from Γ wasn't calculated. Only some are described one by one, mostly the strongest. Intensities are areas, averaged over directions and for a mole of the formula as it's written. A relative one has the largest as 100, and is null where symmetry forbids the line. Brackets give the direction of the field that is absorbed. Only the main shares of the kinetic energy are given. A line with no motion named may still stretch bonds.", "The remaining notes are on the crystal's structure and ground state.", "The gap in r²SCAN is typically 20 to 30% too narrow, by our tests."], "values": {"infrared_active_lines": 33, "strongest_line_cm-1": 783, "its_intensity_km_per_mol": 728, "total_intensity_km_per_mol": 4583, "highest_polar_longitudinal_frequency_cm-1": 1105, "lines": [{"frequency_cm-1": 304, "symmetry": "A1 (∥ c)", "relative_intensity": 0, "raman_active": true, "kinetic_energy": "Si 62%, N 34%"}, {"frequency_cm-1": 634, "symmetry": "A1 (∥ c)", "relative_intensity": 48, "raman_active": true, "kinetic_energy": "Be 61%, N 38%", "motion": "stretches Be–N"}, {"frequency_cm-1": 644, "symmetry": "B1 (∥ a)", "relative_intensity": 59, "raman_active": true, "kinetic_energy": "Be 52%, N 48%", "motion": "stretches Be–N"}, {"frequency_cm-1": 731, "symmetry": "B1 (∥ a)", "relative_intensity": 50, "raman_active": true, "kinetic_energy": "Be 44%, N 39%, Si 17%", "motion": "stretches Be–N"}, {"frequency_cm-1": 759, "symmetry": "A1 (∥ c)", "relative_intensity": 60, "raman_active": true, "kinetic_energy": "N 58%, Si 40%", "motion": "stretches Si–N"}, {"frequency_cm-1": 783, "symmetry": "B2 (∥ b)", "relative_intensity": 100, "raman_active": true, "kinetic_energy": "N 68%, Si 30%", "motion": "stretches Si–N"}, {"frequency_cm-1": 893, "symmetry": "A1 (∥ c)", "relative_intensity": 39, "raman_active": true, "kinetic_energy": "N 81%, Si 18%", "motion": "stretches Si–N"}, {"frequency_cm-1": 894, "symmetry": "B1 (∥ a)", "relative_intensity": 37, "raman_active": true, "kinetic_energy": "N 83%, Si 15%", "motion": "stretches Si–N"}, {"frequency_cm-1": 946, "symmetry": "B1 (∥ a)", "relative_intensity": 38, "raman_active": true, "kinetic_energy": "N 75%, Si 19%", "motion": "stretches Si–N"}, {"frequency_cm-1": 953, "symmetry": "A2", "relative_intensity": null, "raman_active": true, "kinetic_energy": "N 76%, Si 15%", "motion": "stretches Si–N"}], "all_absorbing_lines_cm-1": [304, 315, 406, 426, 436, 462, 516, 542, 545, 555, 588, 595, 634, 638, 641, 644, 663, 666, 680, 719, 731, 731, 759, 783, 791, 806, 843, 884, 885, 893, 894, 926, 946], "their_relative_intensities": [0, 0, 0, 1, 0, 0, 1, 2, 2, 6, 3, 0, 48, 0, 9, 59, 0, 29, 33, 25, 50, 2, 60, 100, 7, 6, 9, 32, 17, 39, 37, 13, 38]}, "structure": {"cell": {"a": 4.971, "b": 5.741, "c": 4.673}, "sites": [["Be", "4a", 0.083, 0.1252, 0], ["Si", "4a", 0.0851, 0.625, -0.0003], ["N", "4a", 0.0847, 0.1281, 0.3795], ["N", "4a", 0.079, 0.6221, 0.374]], "relaxed_in": "r²SCAN", "starting_structure": "a measured one from the Crystallography Open Database"}, "ground_state": {"method": "r²SCAN", "program": "dft", "energy_above_hull_meV_per_atom": 0, "magnetic_order": "none"}, "notes_on_the_results": {"notes": ["The Born charges, as means over directions and each element's atoms, are 1.75 for Be, 3.17 for Si and −2.46 for N."]}, "run_times": {"this_property": ["r²SCAN DFPT Γ-point phonons, permittivity and Born charges with their ground state (16 atoms, 72 k-points, 288-point k-mesh for the field's response in a reduced basis): 1.9 min on 16 vCPUs (AMD EPYC)."]}}